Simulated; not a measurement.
{"formula": "K2TlMoCl8", "space_group": "P2/m", "property": "effective masses", "method": {"name": "r²SCAN+U+rVV10 without spin–orbit coupling or phonons, as the bare bands' conductivity masses, averaged over each edge's carriers at 300 K", "program": "The DFT code and BoltzTraP2 26.3.1"}, "notes": ["A carrier's mass is the harmonic mean over directions.", "The distance to the next band is the least at one k-point, among the states within 0.1 eV of the edge.", "Spin–orbit coupling on its heavy atoms can change the masses markedly.", "The moments are held in their order, which a real crystal may have lost at 300 K. Another order, even of nearly the same energy, can halve or double a heavy mass.", "Values are capped at 50 mₑ. A heavier mass is only rough, and the interpolation's noise can make it far too light.", "These masses can depend strongly on the U, and with the same U two codes differed by a quarter in one of our tests. Real carriers in such a crystal may hop as small polarons, which are left out.", "The remaining notes are on the crystal's structure and ground state.", "r²SCAN+U+rVV10 can choose the wrong magnetic order, or give one to a crystal that really has none."], "caution": "Some of these results are doubtful; see the notes after them.", "values": {"electron_mass_mₑ": 3.9, "electron_masses_by_direction_mₑ": {"at 10° from [101]": 2.3, "along b": 4.1, "at 3° from [10−1]": 9.7}, "electron_density_of_states_mass_mₑ": 2.9, "effective_density_of_conduction_states_at_300_K_per_cm3": 1.2e+20, "distance_to_the_next_conduction_band_of_its_spin_eV": 0.2, "hole_mass_mₑ": 32, "hole_masses_by_direction_mₑ": {"at 4° from the normal to the bc plane": 14, "at 4° from c": "over 50", "along b": "over 50"}, "hole_density_of_states_mass_mₑ": 13, "effective_density_of_valence_states_at_300_K_per_cm3": 1.1e+21, "distance_to_the_next_valence_band_of_its_spin_eV": 0.0}, "structure": {"cell": {"a": 6.183, "b": 7.894, "c": 7.028, "beta": 90.89}, "sites": [["K", "2i", 0, 0.258, 0], ["Tl", "1g", 0.5, 0, 0.5], ["Mo", "1h", 0.5, 0.5, 0.5], ["Cl", "2m", 0.2988, 0, 0.1927], ["Cl", "2n", 0.3015, 0.5, 0.1976], ["Cl", "4o", 0.2625, 0.2683, 0.6198]], "relaxed_in": "r²SCAN+U+rVV10 (U = 2.7 eV on Mo)", "starting_structure": "a calculated one from the Alexandria database"}, "ground_state": {"method": "r²SCAN+U+rVV10", "program": "dft", "energy_above_hull_meV_per_atom": 63, "magnetic_order": "antiferromagnetic"}, "notes_on_the_results": {"notes": ["Holes: 14.2 mₑ at 4° from the normal to the bc plane, 53 at 4° from c and 180 along b, with a harmonic mean of 31.7. Their density-of-states mass, with all bands and valleys, is 12.8 mₑ. At the edge's own wavevector, the next band of its spin lies 0.14 eV lower. Among the states within 0.1 eV of the edge, that vertical distance falls to zero.", "The magnetic cell is twice as large as the crystal's primitive cell. That folds the bands, so the next band can be the same one, brought from another wavevector.", "The remaining notes are on the crystal's structure and ground state.", "The crystal's relaxation moved far from the starting structure.", "The gap in r²SCAN+U+rVV10 may be too narrow, but a U on Mo or W can also open a gap in a crystal that is really a metal."], "on_the_method": {"known_error": "We have no test on magnets or on bands as narrow as its electrons' and holes', whose masses depend strongly on the functional and the U, and whose real carriers often hop as small polarons."}}, "run_times": {"this_property": ["r²SCAN+U+rVV10 single point with band energies, 6 runs (24 atoms, 54 k-points, spin-polarised): from 13 s (bands at 26 k-points) to 2.4 min (bands at 320 k-points) on 16 vCPUs, summing to 7.2 min.", "BoltzTraP2, band interpolation and Boltzmann transport (24 atoms, 8 bands, 213 irreducible k-points): 3 s on 4 vCPUs (Intel Xeon).", "Together these used 1.9 vCPU-hours."]}}